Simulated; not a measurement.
{"formula": "CsRb5Bi2", "space_group": "P3m1", "property": "relaxed structure and formation energy", "method": {"name": "r²SCAN+rVV10", "program": "dft"}, "notes": ["A learned potential took the relaxation's first steps, and DFT finished it. No distortion of lower symmetry was looked for, except any that an order of spins or orbitals brings, so the crystal may be unstable against one.", "The hull is built from a list of measured and predicted phases of these elements, in the same method. Most of those were relaxed by a learned potential and then loosely by DFT, which in a few left the potential's cell as it was.", "Without spin–orbit coupling, which lowers free atoms of Tl, Pb, Bi and Po, the cohesive energy is too high.", "A label such as Rb1 counts that element's sites, in the structure's order.", "The formation energy is relative to bcc Cs, bcc Rb and rhombohedral Bi.", "Our list of phases has no other structure of this formula, so none was compared.", "Without spin–orbit coupling, the gap in r²SCAN+rVV10 of a compound of Pb, Bi or Po can be far wider than the real one, as it is in PbTe and Bi₂Te₃.", "With spin–orbit coupling a gap in r²SCAN+rVV10 is usually too narrow, so it needn't be nearer the real one than the gap without."], "caution": "Some of these results are doubtful; see the notes after them.", "structure": {"cell": {"a": 6.426, "c": 11.464}, "sites": [["Cs", "1a", 0, 0, 0], ["Rb", "1a", 0, 0, 0.3317], ["Rb", "1b", "1/3", "2/3", 0.4962], ["Rb", "1b", "1/3", "2/3", 0.8303], ["Rb", "1c", "2/3", "1/3", 0.1688], ["Rb", "1c", "2/3", "1/3", 0.6545], ["Bi", "1a", 0, 0, 0.6601], ["Bi", "1b", "1/3", "2/3", 0.1675]], "relaxed_in": "r²SCAN+rVV10", "before_relaxation": {"source": "a calculated one from the Open Quantum Materials Database", "space_group": "P3m1", "cell": {"a": 6.482, "c": 11.595}, "sites": [["Cs", "1a", 0, 0, 0], ["Rb", "1a", 0, 0, 0.337], ["Rb", "1b", "1/3", "2/3", 0.4968], ["Rb", "1b", "1/3", "2/3", 0.8322], ["Rb", "1c", "2/3", "1/3", 0.1752], ["Rb", "1c", "2/3", "1/3", 0.6612], ["Bi", "1a", 0, 0, 0.6627], ["Bi", "1b", "1/3", "2/3", 0.1693]]}}, "values": {"formation_energy_eV_per_atom": -0.484, "energy_above_hull_meV_per_atom": 19, "cohesive_energy_eV_per_atom": 1.74, "band_gap_eV": 0.15, "gap_is_direct": false, "least_direct_gap_eV": 0.32, "density_g_per_cm3": 3.96, "volume_Å3_per_atom": 51.25, "magnetic_order": "none", "formation_energy_with_spin_orbit_eV_per_atom": -0.481, "band_gap_with_spin_orbit_eV": 0.0, "states_at_fermi_level_with_spin_orbit_per_eV_per_atom": null, "dimensions_of_bonding": 3, "is_polar": true, "nearest_neighbours_Å": {"Rb–Bi": 3.71, "Cs–Rb": 3.8, "Rb–Rb": 3.83}, "neighbours": {"Cs": "7 Rb (1 at 3.80, 3 at 4.18 and 3 at 4.19 Å) and 4 Bi (1 at 3.90 and 3 at 4.18 Å)", "Rb1": "4 Bi (1 at 3.76 and 3 at 4.16 Å), 1 Cs at 3.80 Å and 6 Rb (3 at 4.15 and 3 at 4.16 Å)", "Rb2": "4 Bi (1 at 3.77 and 3 at 4.16 Å) and 7 Rb (1 at 3.83, 3 at 4.13 and 3 at 4.16 Å)", "Rb3": "4 Rb (1 at 3.83 and 3 at 4.22 Å), 4 Bi (1 at 3.86 and 3 at 4.19 Å) and 3 Cs at 4.19 Å", "Rb4": "3 Bi at 3.71 Å, 3 Rb at 4.15 Å and 3 Cs at 4.18 Å", "Rb5": "3 Bi at 3.71 Å and 6 Rb (3 at 4.13 and 3 at 4.22 Å)", "Bi1": "10 Rb at 3.71 to 4.19 Å and 1 Cs at 3.90 Å", "Bi2": "8 Rb at 3.71 to 4.16 Å and 3 Cs at 4.18 Å"}, "lowest_mixture_of_other_formulas": [{"formula": "Rb3Bi", "space_group": "Fm-3m", "share_of_atoms": 0.5, "formation_energy_eV_per_atom": -0.48, "structure_is_from": "the Materials Project"}, {"formula": "CsRb2Bi", "space_group": "Fm-3m", "share_of_atoms": 0.5, "formation_energy_eV_per_atom": -0.526, "structure_is_from": "the Materials Project"}], "energy_above_that_mixture_meV_per_atom": 19}, "notes_on_the_results": {"notes": ["The values with spin–orbit coupling rest on a further run, with no atom moved. All the others leave it out. Its states at the Fermi level have no value with spin–orbit coupling, since the mesh of k-points doesn't resolve so few.", "With a gap as narrow as this crystal's, r²SCAN+rVV10 can put the wrong valley lowest, as it does in Ge.", "No moments survive from a start with parallel spins.", "The band gap is indirect, from M to Γ. The least direct gap lies at Γ.", "With spin–orbit coupling it has no gap, as the valence and conduction bands overlap by at least 0.03 eV."], "on_the_method": {"known_error": "On compounds with a large volume per atom in our tests, it missed measured formation enthalpies by 0.06 eV per atom and volumes by 1.7% on average. Its competing phases and elements may have used any of our builds. Put on one zero, their energies agreed within 0.13 meV per atom in nine of ten, but about one magnetic run in fifty ended in another state."}}, "run_times": {"relaxation_and_ground_state": ["The learned potential PET-MAD, first guess at the structure, which DFT may not use (8 atoms): 8 s on 4 vCPUs (AMD EPYC).", "r²SCAN+rVV10 single point, 4 runs (8 atoms, 36 k-points): from 9 s (light settings) to 18 s (spin-polarised) on 4 vCPUs (Intel Xeon), summing to 54 s.", "r²SCAN+rVV10 relaxation, 2 runs (8 atoms): 10 s (144 k-points, 2 steps) and 14 s (75 k-points, 7 steps) on 16 vCPUs (Intel Xeon).", "r²SCAN+rVV10 single point with band energies, 2 runs (8 atoms, 75 k-points): 10 s (bands at 35 k-points) and 15 s (bands at 68 k-points) on 16 vCPUs (Intel Xeon).", "r²SCAN+rVV10+SOC single point with band energies (8 atoms, 36 k-points, bands at 9 k-points): 12 s on 16 vCPUs (Intel Xeon).", "r²SCAN+rVV10+SOC single point with density of states (8 atoms, 75 k-points, 600-point k-mesh for the density of states): 22 s on 16 vCPUs (AMD EPYC).", "Together these used 26 vCPU-minutes."]}}